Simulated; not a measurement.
{"formula": "HgGa4As4S", "space_group": "R3m", "property": "refractive index and optical absorption", "method": {"name": "r²SCAN by independent particles, moved to HSE06's gap, without excitons, local fields, phonons or spin–orbit coupling", "program": "dft", "known_error": "In our tests on 54 crystals with direct gaps over 1.2 eV, it missed the refractive index measured below the gap by 3% on average, while Abbe numbers were about a quarter too high, and absorption near the edge was often only half the measured."}, "notes": ["If p, d or f levels of Hg form a band edge, spin–orbit coupling mixes them, which can shrink the spread between polarisations.", "The onsets share the error of HSE06's gap. In our tests on 150 semiconductors to which it gave 1 to 4 eV, HSE06 missed the measured gap by 0.3 eV on average, and was up to about 1 eV too narrow in ionic ones."], "caution": "Some of these results are doubtful; see the notes after them.", "values": {"refractive_index_at_long_wavelengths": 3.21, "electronic_permittivity": 10.3, "refractive_index_at_589_nm": 3.63, "refractive_index_at_589_nm_by_polarisation": {"across c": 3.57, "along c": 3.74}, "birefringence_at_long_wavelengths": 0.05, "birefringence_at_589_nm": 0.167, "abbe_number": null, "onset_of_direct_absorption_at_1_per_μm_eV": 1.18, "onset_above_band_gap_eV": 0.1, "onset_of_direct_absorption_at_10_per_μm_eV": 2.44, "direct_absorption_at_589_nm_per_μm": 6.1, "efficiency_of_an_ideal_solar_cell_0.5_μm_thick_by_direct_absorption_percent": 29.1}, "structure": {"cell": {"a": 4.024, "c": 49.83}, "sites": [["Hg", "3a", 0, 0, 0], ["Ga", "3a", 0, 0, 0.1982], ["Ga", "3a", 0, 0, 0.4004], ["Ga", "3a", 0, 0, 0.5968], ["Ga", "3a", 0, 0, 0.7994], ["As", "3a", 0, 0, 0.0511], ["As", "3a", 0, 0, 0.2475], ["As", "3a", 0, 0, 0.4498], ["As", "3a", 0, 0, 0.8486], ["S", "3a", 0, 0, 0.6426]], "relaxed_in": "r²SCAN", "starting_structure": "a calculated one, made by putting other elements into a structure from the Materials Project or the Crystallography Open Database and relaxing it with the learned potential PET-OMat"}, "ground_state": {"method": "r²SCAN", "program": "dft", "energy_above_hull_meV_per_atom": 13, "magnetic_order": "none"}, "notes_on_the_results": {"notes": ["Every transition is moved up by 0.39 eV, which makes the least direct gap 1.08 eV, as in HSE06. That is also its band gap.", "The transition across r²SCAN's least direct gap, at Γ, is allowed: its Kane energy 2|p|²/m is 9.18 eV, as a mean over polarisations (14 across c and 0.00 along c). That is summed over the 2 transitions within about 0.03 eV of the lowest.", "Some polarisation reaches 1 per μm at 1.12 eV, and at 1.36 eV all of them do, a spread of 0.24 eV. By axis, it is first reached at 1.12 eV across c and 1.36 eV along c.", "Up to 8 eV, the mean ε₂, smoothed, has a peak of 19 at 5.0 eV.", "Light of 589 nm lies above the direct gap, so the index there is the real part of a complex one, which we haven't tested and which can change fast with the wavelength. The mean index rises by 0.4360 from 656 to 486 nm, for an Abbe number of 6.0, which doesn't count, since the crystal absorbs at or near those wavelengths.", "Sunlight (AM1.5G) offers 44.5 mA/cm² above the band gap of 1.08 eV, of which a film 500 nm thick on a mirror, with no reflection at its front, absorbs 40.2. With only the radiative loss of a perfect absorber with that gap, a film's efficiency would be 29.1%.", "Spin–orbit coupling, which is left out, narrows the least direct gap by 0.11 eV, and may move the onsets by as much.", "The remaining notes are on the crystal's structure and ground state.", "Without spin–orbit coupling, a narrow gap in r²SCAN of a compound of Sb, Te, Hg or Tl can be too wide as well as too narrow."]}, "run_times": {"this_property": ["HSE06 single point (10 atoms, 100 k-points): 57 s on 16 vCPUs (AMD EPYC).", "r²SCAN single point with independent-particle optics, 2 runs (10 atoms, 169 k-points): 31 s (1 k-point for the optics, 16 empty bands) and 4.2 min (44 empty bands) on 4 vCPUs (AMD EPYC).", "Together these used 34 vCPU-minutes."]}}